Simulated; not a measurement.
{"material": "Mo(110) on TiO₂(110) (rutile structure)", "family": "metal films on oxides and halides", "design": {"metal": "Mo(110)", "substrate": "TiO2(110)"}, "interface": "Mo(110) on TiO₂(110) (rutile structure)", "metal_structure": "bcc", "model": "A clean film on a clean face, at 0 K. It is strained to a common cell with at least six of its atoms to a layer, and never to a smaller one or a multiple of that, even where the two lattices match, so it usually meets the face at many different sites. The work of adhesion is the work to part them, or twice the metal's surface energy if that is less. The contact angle follows from it by the Young–Dupré equation.", "method": "r²SCAN+rVV10 with PAW, in the DFT code. The film was then moved to slabs of six and of seven layers, relaxed beforehand in the face's smallest cell. The work to part is the mean on those two, and the DFT structure and the distances are on seven layers. The ceramic's surface energy is the mean for slabs of six and of seven layers, which give 0.87 and 0.96 J/m², by r²SCAN+rVV10, with its own PAW datasets and a smooth cutoff centred on 540 eV. Those two had every atom free, 0.05 eV of smearing and a dipole correction. Each material's crystal, the ceramic's surface energy, the metal's and an insulator's band edges were calculated once beforehand, and aren't among this design's timed runs. The crystals and edges are from the DFT code, and a surface energy whose method isn't given above is from the DFT code.", "check_against_measurements": {"summary": "The work of adhesion was compared with published wetting, mostly read at second hand (Harding 1970, Ogino 1973, Li 1992, Gladkikh 2015, and others). Nearly all is of liquid drops, whose works were divided by 0.78, the median ratio of the liquids' measured tensions to the calculated surface energies. On 46 pairs, changes were 0.73 J/m² off, against 0.84 for predicting none, but changes of substrate alone were no better than predicting none, and Fe, Co and Ni on silica came out about 1 J/m² too low. So the least change is supported only for a change of metal. A single contact angle, fitted to all pairs, does better, at 0.60. Pairs that reacted in the laboratory were left out, though some are allowed here, such as Ti on MgO. The angle was not scored, and the height and the barrier are unchecked. Three pairs that were found later, on Y₂O₃ and BaTiO₃, were missed by 0.4 to 0.6 J/m², and leave those figures nearly as they are. Only 16 of the listed crystals were compared, so the rest are unchecked, as are films of Sb, Bi and compounds.", "properties": {"work of adhesion": {"bar": "missed, with an error in a change of 0.73 J/m² where at most 0.45 was allowed, and 73% of signs right where 80% were needed", "least_change_taken_as_resolved": "0.8 J/m²"}}, "failed": {"a work of adhesion's change between two substrates": "an error in a change of 0.68 J/m², against a bar of 0.45 and 0.60 for predicting no change"}}, "warnings": ["There is no Hubbard U, and no spin unless the metal is a magnet, so electrons that pass to the oxide's cations are poorly described."], "caution": "Some of these results are doubtful; see the notes after them.", "work_of_adhesion_J_per_m2": 2.0, "work_to_part_J_per_m2": 2.0, "work_to_part_before_sides_relax_J_per_m2": null, "work_to_part_by_PET_MAD_J_per_m2": null, "given_back_as_sides_relax_J_per_m2": null, "contact_angle_degrees": 114, "metal_surface_energy_J_per_m2": 3.37, "ceramic_surface_energy_mean_of_both_faces_J_per_m2": 0.91, "first_layer_above_highest_ceramic_atom_angstrom": 1.36, "first_layer_to_nearest_ceramic_atom": {"Mo–O": {"least_angstrom": 1.93, "mean_angstrom": 2.41, "film_atoms": 8, "film_atoms_near_the_least": 6, "near_means_within_angstrom": 0.35}, "Mo–Ti": {"least_angstrom": 2.47, "mean_angstrom": 3.09, "film_atoms": 8, "film_atoms_near_the_least": 1, "near_means_within_angstrom": 0.35}}, "in_the_top_angstrom_of_a_cell_of_the_bare_face": "1 O", "area_angstrom2": 57.4, "film_principal_strains": [0.031, -0.004], "angle_as_laid_between_film_shortest_in_plane_bond_and_face_shortest_repeat_degrees": 36.2, "k_mesh": [4, 3, 1], "electron_barrier_with_HSE06_edges_eV": null, "ceramic_HSE06_gap_on_its_mesh_eV": 3.39, "barrier_range_over_the_middle_atoms_eV": null, "barrier_definition": "The bulk's HSE06 conduction edge, lined up on the electrostatic potential at the slab's middle atoms, less the slab's r²SCAN+rVV10 Fermi level. The range is the span of those atoms' line-ups. That span is between single sites of a thin, relaxed slab, and isn't the mean's error. In 173 test designs the innermost atoms alone moved the mean by at most about 0.25 eV.", "bulk_HSE06_and_r2SCAN_edges_seconds_on_16_CPUs": 7, "structure_relaxed_by_PET_MAD": {"cell_angstrom": [[-6.482, 0.0, 0.0], [0.0, -8.855, 0.0], [0.0, 0.0, 28.159]], "elements": ["O", "O", "O", "Ti", "Ti", "Ti", "Ti", "Ti", "Ti", "O", "O", "O", "O", "O", "O", "O", "O", "O", "O", "O", "O", "Ti", "Ti", "Ti", "Ti", "Ti", "Ti", "O", "O", "O", "O", "O", "O", "O", "O", "O", "O", "O", "O", "Ti", "Ti", "Ti", "Ti", "Ti", "Ti", "O", "O", "O", "O", "O", "O", "O", "O", "O", "Mo", "Mo", "Mo", "Mo", "Mo", "Mo", "Mo", "Mo", "Mo", "Mo", "Mo", "Mo", "Mo", "Mo", "Mo", "Mo", "Mo", "Mo", "Mo", "Mo", "Mo", "Mo", "Mo", "Mo", "Mo", "Mo", "Mo", "Mo", "Mo", "Mo", "Mo", "Mo"], "positions_angstrom": [[-3.239, -5.894, 5.5], [-3.239, -2.942, 5.5], [-3.239, -8.846, 5.5], [-6.48, -5.902, 6.844], [-6.48, -2.95, 6.844], [-6.48, -8.854, 6.844], [-3.239, -4.412, 6.58], [-3.239, -1.46, 6.58], [-3.239, -7.364, 6.58], [-5.279, -4.42, 6.556], [-5.279, -1.468, 6.556], [-5.279, -7.372, 6.556], [-1.199, -4.42, 6.554], [-1.199, -1.468, 6.554], [-1.199, -7.371, 6.554], [-3.239, -5.902, 8.021], [-3.239, -2.95, 8.021], [-3.239, -8.854, 8.021], [-6.482, -5.902, 8.69], [-6.482, -2.95, 8.69], [-6.482, -8.854, 8.69], [-3.241, -5.904, 9.963], [-3.241, -2.952, 9.963], [-3.241, 0.0, 9.963], [0.0, -4.428, 9.963], [0.0, -1.476, 9.963], [0.0, -7.38, 9.963], [-1.972, -4.428, 9.963], [-1.972, -1.476, 9.963], [-1.972, -7.38, 9.963], [-4.509, -4.428, 9.963], [-4.509, -1.476, 9.963], [-4.509, -7.38, 9.963], [-6.48, -5.943, 11.281], [-6.482, -2.923, 11.252], [-6.482, -8.84, 11.366], [-3.246, -5.99, 12.038], [-3.242, -2.96, 11.966], [-3.244, 0.075, 12.001], [-6.478, -5.869, 13.242], [-6.485, -2.994, 13.224], [-6.489, -8.873, 13.241], [-3.238, -4.481, 13.059], [-3.247, -1.422, 13.058], [-3.243, -7.394, 13.468], [-5.188, -4.426, 13.244], [-5.209, -1.502, 13.51], [-5.224, -7.352, 13.723], [-1.296, -4.429, 13.244], [-1.278, -1.503, 13.512], [-1.263, -7.344, 13.72], [-3.246, -5.731, 14.645], [-3.244, -2.867, 14.634], [-3.244, -9.029, 14.424], [-6.477, -8.731, 16.297], [-4.946, -6.524, 15.925], [-6.48, -13.084, 16.068], [-4.978, -10.966, 15.823], [-3.239, -8.646, 16.314], [-8.02, -6.526, 15.921], [-3.234, -13.135, 16.178], [-7.986, -10.966, 15.823], [-8.071, -8.712, 18.253], [-6.481, -6.45, 18.212], [-8.095, -13.124, 18.185], [-6.48, -10.955, 18.224], [-4.888, -8.712, 18.254], [-3.24, -6.474, 18.223], [-4.864, -13.123, 18.184], [-3.24, -10.922, 18.173], [-6.482, -8.703, 20.436], [-4.861, -6.489, 20.436], [-6.482, -13.131, 20.436], [-4.861, -10.917, 20.436], [-3.241, -8.703, 20.436], [-8.102, -6.489, 20.436], [-3.241, -13.131, 20.436], [-8.102, -10.917, 20.436], [-8.102, -8.703, 22.659], [-6.482, -6.489, 22.659], [-8.102, -13.131, 22.659], [-6.482, -10.917, 22.659], [-4.861, -8.703, 22.659], [-3.241, -6.489, 22.659], [-4.861, -13.131, 22.659], [-3.241, -10.917, 22.659]]}, "structure_relaxed_by_DFT": {"cell_angstrom": [[-6.482, 0.0, 0.0], [0.0, -8.855, 0.0], [0.0, 0.0, 41.28]], "elements": ["O", "O", "O", "Ti", "Ti", "Ti", "Ti", "Ti", "Ti", "O", "O", "O", "O", "O", "O", "O", "O", "O", "O", "O", "O", "Ti", "Ti", "Ti", "Ti", "Ti", "Ti", "O", "O", "O", "O", "O", "O", "O", "O", "O", "O", "O", "O", "Ti", "Ti", "Ti", "Ti", "Ti", "Ti", "O", "O", "O", "O", "O", "O", "O", "O", "O", "O", "O", "O", "Ti", "Ti", "Ti", "Ti", "Ti", "Ti", "O", "O", "O", "O", "O", "O", "O", "O", "O", "O", "O", "O", "Ti", "Ti", "Ti", "Ti", "Ti", "Ti", "O", "O", "O", "O", "O", "O", "O", "O", "O", "O", "O", "O", "Ti", "Ti", "Ti", "Ti", "Ti", "Ti", "O", "O", "O", "O", "O", "O", "O", "O", "O", "O", "O", "O", "Ti", "Ti", "Ti", "Ti", "Ti", "Ti", "O", "O", "O", "O", "O", "O", "O", "O", "O", "Mo", "Mo", "Mo", "Mo", "Mo", "Mo", "Mo", "Mo", "Mo", "Mo", "Mo", "Mo", "Mo", "Mo", "Mo", "Mo", "Mo", "Mo", "Mo", "Mo", "Mo", "Mo", "Mo", "Mo", "Mo", "Mo", "Mo", "Mo", "Mo", "Mo", "Mo", "Mo"], "positions_angstrom": [[-3.252, -5.912, 5.477], [-3.252, -2.96, 5.477], [-3.252, -0.008, 5.477], [-0.01, -5.911, 6.991], [-0.01, -2.959, 6.991], [-0.01, -0.008, 6.991], [-3.251, -4.436, 6.538], [-3.251, -1.484, 6.538], [-3.251, 1.468, 6.538], [-5.271, -4.436, 6.649], [-5.271, -1.484, 6.649], [-5.271, 1.468, 6.649], [-1.232, -4.436, 6.648], [-1.232, -1.484, 6.648], [-1.232, 1.468, 6.648], [-3.251, -5.911, 8.026], [-3.251, -2.96, 8.026], [-3.251, -0.008, 8.026], [-0.007, -5.9, 21.84], [-0.007, -2.959, 21.838], [-0.008, -0.006, 21.85], [-3.248, -5.916, 22.995], [-3.248, -2.957, 22.955], [-3.249, 0.009, 22.98], [-0.007, -4.428, 22.974], [-0.007, -1.404, 23.16], [-0.008, 1.408, 23.174], [-1.974, -4.436, 23.133], [-1.983, -1.481, 23.13], [-1.977, 1.48, 23.092], [-4.523, -4.436, 23.133], [-4.514, -1.48, 23.13], [-4.52, 1.48, 23.092], [-0.006, -5.944, 24.434], [-0.007, -2.932, 24.411], [-0.007, 0.004, 24.423], [-3.247, -5.969, 25.126], [-3.247, -2.97, 25.074], [-3.247, 0.087, 25.064], [-0.005, -5.858, 26.265], [-0.005, -2.953, 26.232], [-0.004, -0.008, 26.942], [-3.246, -4.477, 26.153], [-3.246, -1.397, 26.109], [-3.246, 1.463, 26.538], [-5.206, -4.42, 26.413], [-5.207, -1.552, 26.694], [-5.208, 1.595, 26.831], [-1.286, -4.42, 26.411], [-1.284, -1.552, 26.694], [-1.283, 1.595, 26.831], [-3.246, -5.725, 27.759], [-3.245, -2.875, 27.8], [-3.246, -0.181, 27.493], [3.232, -5.913, 18.562], [3.232, -2.955, 18.559], [3.232, 0.0, 18.561], [-0.008, -5.91, 19.857], [-0.008, -2.953, 19.848], [-0.008, -0.004, 19.864], [3.232, -4.44, 19.744], [3.232, -1.474, 19.738], [3.232, 1.474, 19.77], [1.261, -4.431, 19.846], [1.261, -1.48, 19.851], [1.26, 1.471, 19.856], [-1.278, -4.431, 19.846], [-1.278, -1.48, 19.852], [-1.277, 1.471, 19.856], [3.233, -5.9, 21.113], [3.233, -2.959, 21.107], [3.233, -0.008, 21.106], [6.472, -5.91, 15.325], [6.472, -2.957, 15.325], [6.472, -0.005, 15.326], [3.232, -5.91, 16.454], [3.232, -2.957, 16.454], [3.232, -0.004, 16.454], [6.472, -4.434, 16.624], [6.473, -1.48, 16.629], [6.473, 1.47, 16.634], [4.503, -4.434, 16.578], [4.503, -1.481, 16.578], [4.503, 1.47, 16.577], [1.96, -4.434, 16.578], [1.96, -1.481, 16.578], [1.96, 1.47, 16.577], [6.473, -5.909, 17.877], [6.472, -2.957, 17.875], [6.472, -0.005, 17.879], [9.712, -5.911, 12.031], [9.713, -2.959, 12.031], [9.713, -0.007, 12.031], [6.472, -5.91, 13.423], [6.472, -2.958, 13.422], [6.472, -0.006, 13.425], [9.712, -4.436, 13.208], [9.713, -1.484, 13.208], [9.712, 1.468, 13.208], [7.734, -4.434, 13.322], [7.734, -1.482, 13.322], [7.734, 1.469, 13.322], [5.209, -4.434, 13.322], [5.209, -1.482, 13.322], [5.209, 1.469, 13.322], [9.713, -5.91, 14.581], [9.713, -2.958, 14.581], [9.713, -0.006, 14.581], [12.953, -5.911, 8.783], [12.953, -2.959, 8.783], [12.953, -0.008, 8.783], [9.712, -5.911, 9.847], [9.712, -2.959, 9.847], [9.712, -0.007, 9.847], [12.952, -4.435, 10.178], [12.952, -1.483, 10.179], [12.952, 1.469, 10.179], [10.997, -4.435, 10.028], [10.997, -1.483, 10.028], [10.997, 1.468, 10.028], [8.427, -4.435, 10.028], [8.427, -1.483, 10.028], [8.427, 1.468, 10.028], [12.953, -5.911, 11.346], [12.953, -2.959, 11.346], [12.953, -0.007, 11.346], [-6.484, -8.814, 29.413], [-4.95, -6.56, 29.024], [-6.484, -13.093, 29.19], [-4.945, -11.016, 28.968], [-3.243, -8.678, 29.394], [-8.02, -6.561, 29.025], [-3.243, -13.182, 29.306], [-8.025, -11.016, 28.968], [-8.12, -8.765, 31.399], [-6.484, -6.537, 31.338], [-8.106, -13.181, 31.289], [-6.483, -10.976, 31.378], [-4.847, -8.765, 31.398], [-3.243, -6.543, 31.354], [-4.861, -13.181, 31.289], [-3.243, -10.95, 31.326], [-6.483, -8.756, 33.56], [-4.862, -6.542, 33.56], [-6.483, -13.184, 33.56], [-4.862, -10.97, 33.56], [-3.242, -8.756, 33.56], [-8.103, -6.542, 33.56], [-3.242, -13.184, 33.56], [-8.103, -10.97, 33.56], [-8.103, -8.756, 35.782], [-6.483, -6.542, 35.782], [-8.103, -13.184, 35.782], [-6.483, -10.97, 35.782], [-4.862, -8.756, 35.782], [-3.242, -6.542, 35.782], [-4.862, -13.184, 35.782], [-3.242, -10.97, 35.782]]}, "notes_on_the_results": {"warnings": ["The ceramic's top, from which the height is taken, is at its highest O, and 0.25 Å above the bare face's. Of the atoms in its outer 1 Å, 6 of 7 O have risen by 0.20 to 0.42 Å and 1 of 1 Ti has risen by 0.86 Å. The rest have kept their heights within 0.1 Å.", "The ceramic itself would cleave for less than the work of adhesion, at 1.83 J/m².", "The energies of rutile's (110) slabs swing between odd and even numbers of layers. The work to part is 1.90 J/m² on six layers and 2.10 on seven, and thicker slabs weren't tried under this film."], "why_null": "work_to_part_before_sides_relax_J_per_m2, work_to_part_by_PET_MAD_J_per_m2 and given_back_as_sides_relax_J_per_m2 weren't calculated for the slabs that give the work to part. Values of electron_barrier_with_HSE06_edges_eV and barrier_range_over_the_middle_atoms_eV that aren't known to be sound are left out."}, "run_times": ["search of a film's placings with PET-MAD (86 atoms): 68 s on 16 vCPUs (AMD EPYC).", "r²SCAN+rVV10 relaxation of a slab, 5 runs (32 to 86 atoms): 14 to 587 s each on 16 vCPUs (AMD EPYC).", "r²SCAN+rVV10 relaxation of a joined cell, 2 runs (140 to 158 atoms): 523 to 578 s each on 16 vCPUs (AMD EPYC, Intel Xeon).", "r²SCAN+rVV10 relaxation of a bare slab, 4 runs (108 to 126 atoms): 57 to 467 s each on 16 vCPUs (AMD EPYC, Intel Xeon).", "r²SCAN+rVV10 relaxation of a bare film in the DFT code, 4 runs (32 atoms): 29 to 128 s each on 16 vCPUs (AMD EPYC, Intel Xeon)."]}